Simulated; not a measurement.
{"formula": "Sr4MnRuO8", "space_group": "Cmmm", "property": "phonon spectrum", "method": {"name": "harmonic phonons by finite displacements in r²SCAN+U", "program": "Our DFT code for the forces and phonopy 4.13 for the interpolation, with our own scripts for the force constants and sums", "known_error": "In our tests of r²SCAN, 11 of 136 crystals with a measured structure had an imaginary mode, and in 7 crystals whose lowest mode was at 20i to 73i cm⁻¹, VASP's lay within 9 cm⁻¹ of it."}, "notes": ["The force constants are from frozen waves at 6 distinct wavevectors, on a superlattice that is at least 11 Å across.", "The LO–TO splitting is from Born charges and ε∞ found by perturbation theory in our DFT code with PBEsol+U, on the crystal as relaxed in PBEsol+U, with a U of 3.9 eV on Mn and 3.5 eV on Ru, so the longitudinal modes and the highest frequency are less sure than the rest.", "The zone's boundary is listed only where a wave doubles the cell.", "The dispersion's lines are in the reciprocal axes of the conventional cell, and run from Γ up to the wave that doubles the primitive cell. A point with * is interpolated, which is least sure for the lowest branches, and can make a real mode imaginary. At ζ = 0 the longitudinal modes have their shift for that direction.", "A negative frequency is an imaginary one.", "Wavevectors q are in the reciprocal axes of the conventional cell. After ≡ comes the shortest equivalent one.", "The remaining notes are on the crystal's structure and ground state.", "r²SCAN+U can choose the wrong magnetic order, or give one to a crystal that really has none."], "caution": "Some of these results are doubtful; see the notes after them.", "structure": {"cell": {"a": 5.573, "b": 12.382, "c": 5.572}, "sites": [["Sr", "4i", 0, 0.3553, 0], ["Sr", "4j", 0, 0.1423, 0.5], ["Mn", "2a", 0, 0, 0], ["Ru", "2c", 0.5, 0, 0.5], ["O", "4i", 0, 0.1567, 0], ["O", "4j", 0, 0.3391, 0.5], ["O", "8o", 0.2559, 0, 0.256]], "relaxed_in": "r²SCAN+U (U = 1.7 eV on Mn)", "starting_structure": "a calculated one from the Materials Project"}, "values": {"has_imaginary_modes": true, "most_imaginary_frequency_cm-1": -152, "most_imaginary_at": "q = (0, 0, 1/2)", "highest_frequency_cm-1": 762, "optical_frequencies_at_gamma_cm-1": [54, 86, 108, 110, 111, 112, 126, 139, 140, 141, 141, 174, 193, 198, 201, 202, 207, 218, 225, 245, 254, 255, 257, 281, 281, 330, 365, 373, 375, 383, 418, 472, 502, 504, 537, 575, 622, 622, 762], "frequencies_at_zone_boundary_cm-1": {"q = (0, 0, 1/2)": [-152, 83, 89, 91, 101, 108, 109, 113, 115, 116, 135, 158, 166, 168, 170, 170, 185, 186, 194, 196, 231, 237, 241, 262, 303, 309, 329, 330, 348, 348, 351, 351, 372, 405, 431, 476, 502, 521, 554, 652, 737, 755], "q = (1/2, 1/2, 0)": [-151, 82, 88, 93, 96, 110, 115, 116, 117, 135, 146, 153, 159, 160, 165, 165, 167, 194, 204, 207, 209, 227, 238, 260, 301, 312, 324, 334, 344, 349, 349, 370, 381, 396, 404, 494, 513, 546, 549, 652, 735, 754], "q = (1, 0, 1/2) ≡ (0, 1, 1/2)": [-148, 82, 86, 92, 106, 114, 117, 126, 127, 129, 145, 145, 155, 156, 158, 164, 172, 193, 204, 209, 213, 219, 226, 258, 300, 316, 320, 340, 342, 342, 353, 386, 386, 390, 391, 492, 530, 547, 561, 652, 732, 754], "q = (1, 0, 0) ≡ (0, 1, 0)": [55, 71, 71, 83, 94, 98, 109, 110, 126, 139, 141, 142, 145, 152, 170, 177, 182, 192, 203, 205, 216, 225, 232, 233, 253, 257, 292, 293, 365, 367, 374, 375, 382, 418, 492, 506, 537, 608, 620, 622, 622, 762], "q = (1/2, 1/2, 1/2)": [92, 94, 94, 104, 106, 113, 114, 115, 137, 140, 141, 144, 148, 150, 184, 188, 199, 201, 243, 251, 256, 257, 261, 274, 275, 292, 297, 307, 307, 332, 390, 391, 399, 401, 504, 506, 526, 531, 628, 629, 709, 725]}, "dispersion_cm-1": {"(ζ, 0, 0)": {"ζ = 0": [0, 0, 0, 54, 86, 108, 110, 111, 112, 126, 140, 141, 141, 148, 174, 193, 201, 202, 207, 215, 218, 243, 245, 254, 255, 257, 281, 330, 365, 373, 375, 383, 393, 418, 472, 502, 504, 537, 575, 622, 709, 762], "ζ = 1/2*": [-151, 81, 90, 93, 96, 106, 113, 117, 122, 132, 137, 152, 155, 164, 166, 171, 179, 190, 194, 212, 213, 230, 234, 260, 302, 314, 320, 336, 345, 349, 350, 364, 386, 390, 411, 492, 510, 544, 551, 652, 735, 754], "ζ = 1": [55, 71, 71, 83, 94, 98, 109, 110, 126, 139, 141, 142, 145, 152, 170, 177, 182, 192, 203, 205, 216, 225, 232, 233, 253, 257, 292, 293, 365, 367, 374, 375, 382, 418, 492, 506, 537, 608, 620, 622, 622, 762]}, "(0, ζ, 0)": {"ζ = 0": [0, 0, 0, 54, 86, 108, 110, 111, 112, 126, 139, 140, 141, 141, 174, 193, 198, 201, 207, 216, 218, 225, 254, 255, 257, 259, 281, 281, 365, 370, 373, 375, 383, 418, 492, 504, 537, 575, 622, 622, 642, 762], "ζ = 1/2*": [44, 44, 72, 73, 89, 105, 107, 110, 115, 116, 140, 140, 149, 163, 165, 166, 189, 201, 203, 212, 217, 241, 243, 246, 247, 257, 288, 288, 367, 368, 369, 380, 381, 417, 497, 502, 537, 587, 622, 622, 635, 762], "ζ = 1": [55, 71, 71, 83, 94, 98, 109, 110, 126, 139, 141, 142, 145, 152, 170, 177, 182, 192, 203, 205, 216, 225, 232, 233, 253, 257, 292, 293, 365, 367, 374, 375, 382, 418, 492, 506, 537, 608, 620, 622, 622, 762]}, "(0, 0, ζ)": {"ζ = 0": [0, 0, 0, 54, 86, 108, 110, 111, 112, 126, 139, 140, 141, 151, 174, 193, 198, 202, 207, 218, 225, 229, 245, 254, 255, 261, 281, 330, 365, 373, 375, 383, 394, 418, 472, 502, 504, 537, 575, 622, 709, 762], "ζ = 1/4*": [-51, 50, 81, 86, 92, 100, 106, 114, 126, 129, 133, 146, 147, 154, 175, 184, 185, 192, 193, 217, 219, 237, 243, 261, 272, 294, 296, 340, 354, 368, 369, 370, 399, 421, 424, 474, 502, 512, 565, 651, 722, 760], "ζ = 1/2": [-152, 83, 89, 91, 101, 108, 109, 113, 115, 116, 135, 158, 166, 168, 170, 170, 185, 186, 194, 196, 231, 237, 241, 262, 303, 309, 329, 330, 348, 348, 351, 351, 372, 405, 431, 476, 502, 521, 554, 652, 737, 755]}}, "density_of_states": {"bin_width_cm-1": 40, "percent_of_modes": [0, 3, 15, 14, 11, 7, 8, 6, 6, 9, 2, 1, 5, 3, 2, 2, 1, 1, 3, 1], "percent_imaginary": 0.7}, "mean_frequency_cm-1": null, "zero_point_energy_meV_per_atom": null, "vibrational_entropy_J_per_K_mol_atoms": null, "isochoric_heat_capacity_J_per_K_mol_atoms": null}, "ground_state": {"method": "r²SCAN+U", "program": "our DFT code", "energy_above_hull_meV_per_atom": 0, "magnetic_order": "antiferromagnetic", "kind_of_order_is_decided_in_this_method": false}, "notes_on_the_results": {"notes": ["There are imaginary modes at 3 of the 6 wavevectors that were calculated. The lowest calculated mode is 152i cm⁻¹ at q = (0, 0, 1/2). It has 79% of its kinetic energy on O and 18% on Ru, and moves the atoms mostly along a. O moves furthest. So the crystal would distort at 0 K, unless zero-point motion prevents it. Heat can make such a structure stable, which harmonic phonons can't show.", "The optical frequencies at Γ are without the shift of the longitudinal modes, which takes none above the highest.", "The sums over the modes don't count as values, since they need every mode to be real. With every imaginary mode, which is 0.7% of all, taken as a real one of the same size, the sums over the zone give a mean frequency of 282 cm⁻¹, a zero-point energy of 52.5 meV per atom, and at 298 K an entropy of 24.6 and a heat capacity of 20.8 J/(K·mol of atoms).", "The forces are those of its calculated antiferromagnetic order at 0 K.", "The remaining notes are on the crystal's structure and ground state.", "The magnetic order is undecided, since the lowest states are too close to rank with confidence.", "The gap depends on the order: in r²SCAN+U and on the same k-points, another state, with a net moment of 1.0 μB per formula unit, has a gap that is 0.10 eV narrower.", "The crystal has moments on Ru, which has no U, and in our tests on such compounds the gap in r²SCAN+U was typically a third of HSE06's.", "The ground state leaves out spin–orbit coupling, which is strong on Ru, and can change or remove the moments, and with them the order and any gap."]}, "run_times": {"this_property": ["Our DFT code, r²SCAN+U single point, 65 runs (spin-polarised): from 30 s (28 atoms, 128 k-points) to 2.5 min (56 atoms, 64 k-points) on 16 vCPUs, summing to 95 min.", "Our DFT code, PBEsol+U single point, 6 runs (28 atoms, 24 k-points, spin-polarised): 20 to 26 s each on 4 vCPUs (AMD EPYC), summing to 2.3 min.", "Our DFT code, PBEsol+U single point, 2 runs (28 atoms, spin-polarised): 13 s (100 k-points) and 16 s (128 k-points) on 16 vCPUs (AMD EPYC).", "Our DFT code, PBEsol+U search for the lowest filling of the orbitals (28 atoms, 8 k-points, spin-polarised, light settings): 13 s on 4 vCPUs (AMD EPYC).", "Our DFT code, PBEsol+U relaxation (28 atoms, 60 k-points, spin-polarised, 5 steps): 22 s on 16 vCPUs (AMD EPYC).", "Our DFT code, PBEsol+U single point with band energies, 3 runs (28 atoms, 100 k-points, spin-polarised): from 21 s (bands at 30 k-points) to 43 s (bands at 96 k-points) on 16 vCPUs (AMD EPYC), summing to 93 s.", "Our DFT code, PBEsol+U DFPT permittivity and Born charges with their ground state (28 atoms, 100 k-points, 243-point k-mesh for the density and further k-points of its own for the field's response, spin-polarised): 3.5 min on 32 vCPUs (AMD EPYC).", "phonopy, phonon spectrum and thermal properties from given force constants (14 atoms): 4 s on 4 vCPUs (AMD EPYC).", "phonopy, phonon density of states from given force constants (14 atoms): 3 s on 4 vCPUs (AMD EPYC).", "phonopy, phonon dispersion from given force constants (14 atoms): 2 s on 4 vCPUs (AMD EPYC).", "Together these used 28 vCPU-hours."]}}